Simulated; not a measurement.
{"formula": "C10H9NO4", "space_group": "P-1", "property": "effective masses", "method": {"name": "r²SCAN+rVV10 without spin–orbit coupling or phonons, as the bare bands' conductivity masses, averaged over each edge's carriers at 300 K", "program": "The DFT code and BoltzTraP2 26.3.1", "known_error": "We have no test on crystals of molecules or on bands as narrow as its electrons', whose masses depend strongly on the functional, and whose real carriers often hop as small polarons."}, "notes": ["A carrier's mass is the harmonic mean over directions.", "The distance to the next band is the least at one k-point, among the states within 0.1 eV of the edge.", "Coordinates of k are in the reciprocal axes of the conventional cell.", "The remaining notes are on the crystal's structure and ground state.", "In a crystal of molecules, the gap in r²SCAN+rVV10 was typically 35 to 45% narrower than by G₀W₀ in our tests."], "caution": "Some of these results are doubtful; see the notes after them.", "structure": {"cell": {"a": 6.941, "b": 8.023, "c": 8.239, "alpha": 75.52, "beta": 81.52, "gamma": 85.45}, "sites": [["C", "2i", 0.1069, 0.2168, 0.3921], ["C", "2i", 0.1736, 0.4538, 0.1443], ["C", "2i", 0.1795, 0.3906, 0.3117], ["C", "2i", 0.1807, 0.7716, 0.1081], ["C", "2i", 0.2295, 0.6244, 0.0451], ["C", "2i", 0.238, 0.9319, 0.0133], ["C", "2i", 0.2648, 0.4747, 0.4256], ["C", "2i", 0.3291, 0.6429, 0.8807], ["C", "2i", 0.3471, 0.9438, 0.8557], ["C", "2i", 0.3913, 0.8021, 0.7864], ["H", "2i", 0.0112, 0.9792, 0.6384], ["H", "2i", 0.0944, 0.7603, 0.2308], ["H", "2i", 0.1296, 0.3684, 0.0742], ["H", "2i", 0.155, 0.5067, 0.5241], ["H", "2i", 0.2019, 0.0459, 0.0609], ["H", "2i", 0.3385, 0.591, 0.3564], ["H", "2i", 0.3692, 0.3843, 0.4931], ["H", "2i", 0.3604, 0.5305, 0.829], ["H", "2i", 0.4688, 0.819, 0.6599], ["O", "2i", 0.044, 0.1342, 0.2927], ["O", "2i", 0.1034, 0.156, 0.5461], ["O", "2i", 0.3554, 0.2384, 0.8126], ["O", "2i", 0.4607, 0.8839, 0.3646], ["N", "2i", 0.4175, 0.1107, 0.761]], "relaxed_in": "r²SCAN+rVV10", "starting_structure": "a measured one from the Crystallography Open Database"}, "values": {"electron_mass_mₑ": 11, "electron_masses_by_direction_mₑ": {"at 9° from [11−1]": 7.1, "at 17° from [1−10]": 12, "at 13° from [111]": 17}, "electron_density_of_states_mass_mₑ": 10, "effective_density_of_conduction_states_at_300_K_per_cm3": 8e+20, "conduction_bottom_at": "zone-boundary point k = (0.5, 0, 0.5)", "distance_to_the_next_conduction_band_eV": 0.01, "hole_mass_mₑ": 2.8, "hole_masses_by_direction_mₑ": {"at 21° from [110]": 1.5, "at 6° from c": 2.8, "at 15° from [1−10]": 18}, "hole_density_of_states_mass_mₑ": 4.7, "effective_density_of_valence_states_at_300_K_per_cm3": 2.5e+20, "valence_top_at": "near k = (0.33, 0.13, 0.05)", "distance_to_the_next_valence_band_eV": 0.27}, "ground_state": {"method": "r²SCAN+rVV10", "program": "dft", "energy_above_hull_meV_per_atom": 336, "magnetic_order": "none"}, "notes_on_the_results": {"notes": ["HSE06 puts the valence top at zone-boundary point k = (0.5, 0, 0), so the holes' masses may differ from these.", "The remaining notes are on the crystal's structure and ground state.", "Its volume ends 8% smaller and its cell's a ends 6% shorter than in the measured structure from which it began. The calculation leaves out thermal and zero-point expansion."]}, "run_times": {"this_property": ["r²SCAN+rVV10 single point with band energies, 6 runs (48 atoms, 24 k-points): from 7 s (bands at 1 k-point) to 30 s (bands at 320 k-points) on 16 vCPUs (AMD EPYC), summing to 2.1 min.", "BoltzTraP2, band interpolation and Boltzmann transport (48 atoms, 4 bands, 598 irreducible k-points): 4 s on 4 vCPUs (AMD EPYC).", "Together these used 34 vCPU-minutes."]}}